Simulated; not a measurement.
{"formula": "KSeBr3", "space_group": "P2_1/m", "property": "refractive index and optical absorption", "method": {"name": "r²SCAN+rVV10 by independent particles, moved to HSE06's gap, without excitons, local fields, phonons or spin–orbit coupling", "program": "dft", "known_error": "In our tests on 54 crystals with direct gaps over 1.2 eV, it missed the refractive index measured below the gap by 3% on average, while Abbe numbers were about a quarter too high, and absorption near the edge was often only half the measured."}, "notes": ["The onsets share the error of HSE06's gap. In our tests on 150 semiconductors to which it gave 1 to 4 eV, HSE06 missed the measured gap by 0.3 eV on average, and was up to about 1 eV too narrow in ionic ones.", "Coordinates of k are in the reciprocal axes of the conventional cell.", "The remaining notes are on the crystal's structure and ground state.", "The gap of a halide in r²SCAN+rVV10 is typically 25 to 35% too narrow, by our tests."], "caution": "The crystal's structure or ground state is in some doubt; see the notes after the results.", "structure": {"cell": {"a": 5.046, "b": 8.397, "c": 7.52, "beta": 96.14}, "sites": [["K", "2e", 0.2258, 0.25, 0.6572], ["Se", "2a", 0, 0, 0], ["Br", "2e", 0.7363, 0.25, 0.0886], ["Br", "4f", 0.2709, 0.4999, 0.314]], "relaxed_in": "r²SCAN+rVV10", "starting_structure": "a calculated one from the Alexandria database"}, "values": {"refractive_index_at_long_wavelengths": 2.34, "electronic_permittivity": 5.48, "refractive_index_at_589_nm": 2.61, "refractive_index_at_589_nm_by_polarisation": {"at 27° from a": 2.09, "along b": 2.6, "at 33° from c": 3.04}, "birefringence_at_long_wavelengths": 0.694, "birefringence_at_589_nm": 0.949, "abbe_number": 5.5, "onset_of_direct_absorption_at_1_per_μm_eV": 2.92, "onset_above_band_gap_eV": 0.15, "onset_of_direct_absorption_at_10_per_μm_eV": 3.01, "direct_absorption_at_589_nm_per_μm": 0, "efficiency_of_an_ideal_solar_cell_0.5_μm_thick_by_direct_absorption_percent": 5.3}, "ground_state": {"method": "r²SCAN+rVV10", "program": "dft", "energy_above_hull_meV_per_atom": 70, "magnetic_order": "none"}, "notes_on_the_results": {"notes": ["Every transition is moved up by 0.76 eV, which makes the least direct gap 2.89 eV, as in HSE06. The band gap in HSE06 is 2.77 eV, and without phonons nothing is absorbed between the two.", "The transition across r²SCAN+rVV10's least direct gap, at the zone-boundary point k = (0.5, 0, 0), is forbidden or nearly so: its Kane energy 2|p|²/m is under 0.01 eV. The first transition at that point whose mean Kane energy is 1 eV or more lies 0.56 eV higher.", "The polarisations' onsets lie close together: their spread, from where one reaches 1 per μm to where all do, is 0.02 eV.", "Up to 10 eV, the mean ε₂, smoothed by 0.1 eV, has a peak of 14 at 3.6 eV.", "Sunlight (AM1.5G) offers 3.3 mA/cm² above the band gap of 2.77 eV, of which a film 500 nm thick on a mirror, with no reflection at its front, absorbs 2.3 by direct transitions. With only the radiative loss of a perfect absorber with that gap, a film's efficiency would be 5.3%.", "The remaining notes are on the crystal's structure and ground state.", "Learned potentials relaxed some other structures of this formula and put them higher, and DFT didn't calculate them, so one may still be lower."]}, "run_times": {"this_property": ["HSE06 single point with band energies (10 atoms, 36 k-points, bands at 8 k-points): 14 s on 16 vCPUs (Intel Xeon).", "r²SCAN+rVV10 single point with independent-particle optics (10 atoms, 60 k-points, 30-point k-mesh for the optics, 102 bands, k·p interpolation between the k-points): 85 s on 4 vCPUs (Intel Xeon).", "r²SCAN+rVV10 single point with independent-particle optics (10 atoms, 60 k-points, 1 k-point for the optics, 20 empty bands): 38 s on 4 vCPUs (Intel Xeon).", "Together these used 12 vCPU-minutes."]}}